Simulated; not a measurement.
{"formula": "Rb2ZrCl4F2", "space_group": "C2/m", "property": "effective masses", "method": {"name": "r²SCAN+rVV10 without spin–orbit coupling or phonons, as the bare bands' conductivity masses, averaged over each edge's carriers at 300 K", "program": "The DFT code and BoltzTraP2 26.3.1", "known_error": "We have no test on bands as narrow as its holes', whose masses depend strongly on the functional, and whose real carriers often hop as small polarons, while in our tests the electrons' masses of 12 semiconductors were 8% off HSE06's."}, "notes": ["A carrier's mass is the harmonic mean over directions.", "The distance to the next band is the least at one k-point, among the states within 0.1 eV of the edge.", "Values are capped at 50 mₑ. A heavier mass is only rough, and the interpolation's noise can make it far too light.", "Coordinates of k are in the reciprocal axes of the conventional cell.", "The remaining notes are on the crystal's structure and ground state.", "The gap of a halide in r²SCAN+rVV10 is typically 25 to 35% too narrow, by our tests."], "values": {"electron_mass_mₑ": 3.0, "electron_masses_by_direction_mₑ": {"along b": 1.1, "at 21° from [10−1]": 8.5, "at 17° from [101]": "over 50"}, "electron_density_of_states_mass_mₑ": 5.6, "effective_density_of_conduction_states_at_300_K_per_cm3": 3.3e+20, "conduction_bottom_at": "Γ", "distance_to_the_next_conduction_band_eV": 0.85, "hole_mass_mₑ": 3.1, "hole_masses_by_direction_mₑ": {"along b": 2.4, "at 16° from the normal to the bc plane": 2.6, "at 16° from c": 6.2}, "hole_density_of_states_mass_mₑ": 3.6, "effective_density_of_valence_states_at_300_K_per_cm3": 1.7e+20, "valence_top_at": "zone-boundary point k = (0, 0, 0.5)", "distance_to_the_next_valence_band_eV": 0.04}, "structure": {"cell": {"a": 11.298, "b": 7.149, "c": 5.587, "beta": 100.84}, "sites": [["Rb", "4i", 0.3326, 0, 0.6758], ["Zr", "2a", 0, 0, 0], ["Cl", "8j", 0.0998, 0.2497, 0.7976], ["F", "4i", 0.1395, 0, 0.2735]], "relaxed_in": "r²SCAN+rVV10", "starting_structure": "a calculated one, made by putting other elements into a structure from the Materials Project or the Crystallography Open Database and relaxing it with the learned potential PET-OMat"}, "ground_state": {"method": "r²SCAN+rVV10", "program": "dft", "energy_above_hull_meV_per_atom": 24, "magnetic_order": "none"}, "notes_on_the_results": {"notes": ["Electrons, whose edge lies at Γ: 1.13 mₑ along b, 8.47 at 21° from [10−1] and 70 at 17° from [101], with a harmonic mean of 2.95. Their density-of-states mass, with all bands and valleys, is 5.61 mₑ. At the edge's own wavevector, the next band lies 0.94 eV higher. Among the states within 0.1 eV of the edge, that vertical distance falls to about 0.85 eV."]}, "run_times": {"this_property": ["r²SCAN+rVV10 single point with band energies, 5 runs (9 atoms, 48 k-points): from 5 s (bands at 76 k-points) to 10 s (bands at 320 k-points) on 16 vCPUs (Intel Xeon), summing to 37 s.", "BoltzTraP2, band interpolation and Boltzmann transport (9 atoms, 5 bands, 410 irreducible k-points): 5 s on 4 vCPUs (AMD EPYC).", "Together these used 10 vCPU-minutes."]}}